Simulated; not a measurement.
{"formula": "Rb2Pu(PO4)2", "space_group": "P-3", "property": "magnetic ordering temperature, exchange couplings and magnons", "method": {"name": "r²SCAN+U (U = 1 eV on Pu) fit to collinear orders' energies, with a classical Monte Carlo", "program": "The DFT code and UppASD 6.0.2", "known_error": "Our tests had too few crystals with such spins to give its error."}, "notes": ["These values belong to the calculated collinear order, which may well not be the real one, and another order would have others.", "The couplings are from the energies of collinear orders, with the relaxed crystal held. 6 runs were made, in cells of up to 26 atoms. The k-meshes have 24 to 36 points.", "The Curie–Weiss temperature is much rougher than an ordering temperature, and can have the wrong sign where couplings compete.", "With the same couplings, quantum spins S would have mean-field and Curie–Weiss temperatures (S + 1)/S times as large as these classical ones.", "With a U the couplings and magnons may still be too strong. Classical spins order too low, which can hide that in the temperature.", "The remaining notes are on the crystal's structure and ground state.", "r²SCAN+U can choose the wrong magnetic order, or give one to a crystal that really has none."], "caution": "Some of these results are doubtful; see the notes after them.", "values": {"curie_temperature_K": null}, "structure": {"cell": {"a": 5.397, "c": 9.471}, "sites": [["Rb", "2d", "1/3", "2/3", 0.3502], ["Pu", "1a", 0, 0, 0], ["P", "2d", "1/3", "2/3", 0.8044], ["O", "2d", "1/3", "2/3", 0.6447], ["O", "6g", 0.0971, 0.3728, 0.8611]], "relaxed_in": "r²SCAN+U (U = 1 eV on Pu)", "starting_structure": "a guess, made by putting other elements into another crystal's structure, and relaxing or resizing it with learned potentials"}, "ground_state": {"method": "r²SCAN+U", "program": "dft", "energy_above_hull_meV_per_atom": 0, "magnetic_order": "ferromagnetic", "kind_of_order_is_decided_in_this_method": false}, "notes_on_the_results": {"notes": ["Because of the f moments of Pu, none of the figures below is given as a value.", "They are fitted to E = −Σ J e·e over pairs of unit vectors, so a positive J favours parallel spins. There are 2 couplings, out to 9.5 Å, which take in those of longer bonds. Of the couplings, 1 is too small to tell from none, and taken as none. The fit has no separate term for one bond within that reach, at 9.35 Å, so its coupling is either missing or taken in by others. The fit misses the energies by 0.00 meV per spin, where those energies span 0.23 meV per spin. The spins are Pu 4.0 μB, by the orders' net moments. Spin–orbit coupling is left out, and the functional describes the f moments of Pu badly, so what follows may be far from the truth. One of the orders lies 0.23 meV per spin below the calculated order.", "The chief couplings in meV, each with the first atom's number of such neighbours: Pu–Pu −0.06 (6 at 5.40 Å).", "All of one atom's couplings add up to: Pu −0.34 meV.", "Cooled in UppASD, the model ends in a spiral or canted state, 0.26 meV per spin below this order. In that state the Pu–Pu pairs at 5.40 Å that are parallel in this order have a mean cosine of −0.50.", "In a classical Monte Carlo (UppASD) the cooled state orders at 0.21 K, against 0.66 K in mean field. That state isn't the collinear order that was calculated. In one direction its order has next to no stiffness, since its layers or chains are hardly coupled or since couplings cancel, and a lone layer or chain of such spins never quite orders. So the Monte Carlo's figure is only an estimate: the temperature at which the order spreads across the finite sample that was simulated, or across one of its layers. Whether and where the real crystal orders would depend on its anisotropy and on quantum fluctuations, which are left out. The Curie–Weiss temperature is −1.3 K for these classical spins.", "The remaining notes are on the crystal's structure and ground state.", "The ground state's moments on plutonium are the spins alone, without the orbital moments that spin–orbit coupling brings. The real moments on plutonium, and their order, may be quite different, or they may vanish.", "The magnetic order is undecided, since the lowest states are too close to rank with confidence."]}, "run_times": {"this_property": ["r²SCAN+U single point, 6 runs (26 atoms, spin-polarised): from 19 s to 49 s (both of those: 36 k-points) on 16 vCPUs, summing to 3.1 min.", "UppASD, classical Heisenberg Monte Carlo temperature scan with the model's ground state (1 spin and 3 couplings per cell, supercells of some thousands of spins): 37 s on 16 vCPUs (AMD EPYC).", "Together these used 59 vCPU-minutes."]}}